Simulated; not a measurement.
{"formula": "MnV2O4", "space_group": "Fd-3m", "property": "relaxed structure and ground state", "method": {"name": "SCAN", "program": "VASP 6.6.1", "in_general": "The crystal is relaxed with density functional theory in VASP, a plane-wave PAW code, using SCAN, a meta-GGA functional, with spin. DFT starts from a learned potential's guess (PET-MAD or PET-OMat) where that lies near the starting structure, and from the starting structure too where the guess goes far. A few collinear magnetic orders are tried wherever a moment survives, and the relaxation keeps the starting symmetry unless such an order lowers it. All this is at 0 K, for perfectly ordered crystals, without zero-point energy, spin–orbit coupling, a Hubbard U or long-range dispersion forces. VASP gives the energies, forces and stresses, and our own optimiser moves the atoms and the cell, with the stress corrected for the finite cutoff."}, "caution": "Some of these results are doubtful; see the notes after them.", "values": {"volume_Å3_per_atom": 10.82, "density_g_per_cm3": 4.84, "formation_energy_eV_per_atom": -2.5, "band_gap_eV": 0.44, "least_direct_gap_eV": 0.73, "magnetic_order": "ferrimagnetic", "net_spin_moment_μB_per_formula_unit": 3.0, "largest_atomic_spin_moment_μB": 3.88}, "structure": {"origin_choice": 2, "cell": {"a": 8.462}, "sites": [["Mn", "8a", 0.125, 0.125, 0.125], ["V", "16d", 0.5, 0.5, 0.5], ["O", "32e", 0.2619, 0.2619, 0.2619]], "relaxed_in": "SCAN", "starting_structure": "a measured one from the Crystallography Open Database", "before_relaxation": {"space_group": "Fd-3m", "origin_choice": 2, "cell": {"a": 8.52}, "sites": [["Mn", "8a", 0.125, 0.125, 0.125], ["V", "16d", 0.5, 0.5, 0.5], ["O", "32e", 0.2633, 0.2633, 0.2633]]}}, "measured": ["Measured at an unlisted temperature: a = 8.520 Å (Comptes Rendus Hebdomadaires des Seances de l'Academie des Sciences 255, 2244, 1962; COD 9014940). The relaxed volume is 2.0% smaller. In the measured cell, the relaxed fractional coordinates put every atom within 0.03 Å of its measured place."], "notes_on_the_results": {"notes": ["Relaxed MnV₂O₄: space group Fd-3m, 14 atoms in the primitive cell, 10.82 Å³ per atom, 4.84 g/cm³", "Neighbours: Mn has 4 O at 2.01 Å [MnO₄ tetrahedron]. V has 6 O at 2.02 Å [VO₆ octahedron, angles 84 to 96°]. O has 1 Mn at 2.01 Å and 3 V at 2.02 Å. The shortest V–V distance is 2.99 Å, Mn–V 3.51 Å and Mn–Mn 3.66 Å.", "Formation energy: −2.500 eV per atom, from antiferromagnetic δ-Mn (space group Im-3m, not its usual form), bcc V (space group Im-3m, ferromagnetic in SCAN, unlike the real metal) and O₂ molecules.", "Magnetism: undecided, since the lowest states are too close to rank with confidence. One has opposed spins and no net moment, and the results here are for another, which is ferrimagnetic, with a net moment of 3.00 μB per formula unit (μ₀M = 0.462 T). Spins are opposed in half of the V–V pairs at 2.99 Å and in 3/4 of the Mn–V pairs at 3.51 Å. The moments within atomic spheres, whose radii are about 0.4 of each atom's shortest bond and so grow with it, are Mn 3.88; V 1.53 and −1.42; O 0.05 and 0.02 μB.", "This is the lowest state found from 11 collinear starts. On the structure relaxed from parallel spins, rougher runs with fewer k-points give the states these energies in meV per Mn or V atom, by the share of pairs that are opposed: this order (half of V–V at 3.00 Å and 3/4 of Mn–V at 3.51 Å), −81; 7/12 of V–V at 3.00 Å and 3/8 of Mn–V at 3.51 Å, −70; half of V–V at 3.00 Å and half of Mn–V at 3.51 Å, −66; Mn opposed to V (none of V–V at 3.00 Å and all of Mn–V at 3.51 Å), −48; parallel, 0. With each relaxed and with the full k-points, this state lies 83 meV per Mn or V atom below parallel spins. The gap depends on the order: in SCAN and on the same k-points, the other state, with opposed spins and no net moment, has a gap that is 0.12 eV wider. The list leaves out further states, from −29 up. In the list, the states at −48 and 0 are metals.", "This order drops a symmetry axis through the V ions, whose partly filled d level can then take a filling of its orbitals that parallel spins may have missed. So its difference from parallel spins may not be a coupling of the spins and isn't counted as one, and the order is in doubt.", "This order strains the crystal by up to 0.4% and shifts atoms by up to 0.02 Å, which is averaged out in the structure above. Before that averaging, Mn has 4 O (3 at 2.00 and 1 at 2.03 Å).", "Band gap (SCAN): 0.44 eV, from the top of the valence bands at X in the majority spin to the bottom of the conduction bands at a point near k = (0.71, 0.55, 0.14) in the other. The least direct gap within one spin is 0.73 eV, at a point near k = (0.71, 0.5, 0.28). Here k is in the reciprocal axes of the conventional cell."], "on_the_method": {"caveats": ["This order drops a symmetry axis through the V ions, whose partly filled d level can then take a filling of its orbitals that parallel spins may have missed. So its difference from parallel spins may not be a coupling of the spins and isn't counted as one, and the order is in doubt."]}}, "run_times": {"this_calculation": ["VASP, SCAN single point, 12 runs (14 atoms, spin-polarised, light settings): from 4.0 min (3×3×3 k-mesh) to 25 min (5×5×5 k-mesh) on 4 vCPUs, summing to 2.0 h.", "VASP, SCAN single point, 7 runs (spin-polarised): from 7.8 min (14 atoms, 7×7×7 k-mesh) to 1.7 h (28 atoms, 64 k-points, light settings) on 16 vCPUs, summing to 5.1 h.", "The learned potential PET-OMat, finite-difference Hessian to precondition DFT's relaxation, 5 runs: from 7 s (14 atoms) to 16 s (28 atoms) on 4 vCPUs, summing to 57 s.", "VASP, SCAN relaxation, 4 runs (14 atoms, spin-polarised): from 14 min (5×5×5 k-mesh, 4 steps) to 3.2 h (5×5×5 k-mesh, 10 steps) on 16 vCPUs (AMD EPYC), summing to 4.9 h.", "VASP, SCAN relaxation (28 atoms, 32 k-points, spin-polarised, 6 steps): 53 min on 32 vCPUs (AMD EPYC).", "VASP, SCAN single point with band energies (14 atoms, 128 k-points, bands at 166 k-points, spin-polarised): 28 min on 16 vCPUs (Intel Xeon).", "Together these used 205 vCPU-hours."]}}